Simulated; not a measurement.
{"formula": "C8H10O3", "space_group": "P-1", "property": "refractive index and optical absorption", "method": {"name": "r²SCAN+rVV10 by independent particles, moved to HSE06's gap, without excitons, local fields, phonons or spin–orbit coupling", "program": "dft", "known_error": "In our tests on three crystals of molecules or rare-gas atoms the refractive index was 6 to 9% too high, partly because their relaxed cells are denser than the measured ones."}, "notes": ["Local fields, which are strong in a molecule or a molecular ion, would lower the index most along its bonds, and can halve the birefringence, though they hardly changed a carbonate's.", "The onsets rest on HSE06's gap, which is too narrow in such crystals, and leave out excitons, which lower a real edge and so take back much of that error, or reverse it. In our two tests, that gap lay 0.3 and 0.4 eV above the measured edge of absorption.", "Coordinates of k are in the reciprocal axes of the conventional cell.", "The remaining notes are on the crystal's structure and ground state.", "In a crystal of molecules, the gap in r²SCAN+rVV10 was typically 35 to 45% narrower than by G₀W₀ in our tests."], "values": {"refractive_index_at_long_wavelengths": 1.65, "electronic_permittivity": 2.74, "refractive_index_at_589_nm": 1.68, "refractive_index_at_589_nm_by_polarisation": {"at 46° from a": 1.51, "at 49° from b": 1.75, "at 52° from b": 1.76}, "birefringence_at_long_wavelengths": 0.228, "birefringence_at_589_nm": 0.248, "abbe_number": 36, "onset_of_direct_absorption_at_1_per_μm_eV": 4.5, "onset_above_band_gap_eV": 0.1, "onset_of_direct_absorption_at_10_per_μm_eV": 4.61, "direct_absorption_at_589_nm_per_μm": 0, "efficiency_of_an_ideal_solar_cell_0.5_μm_thick_by_direct_absorption_percent": 0.0}, "structure": {"cell": {"a": 4.962, "b": 8.335, "c": 9.622, "alpha": 104.96, "beta": 101.41, "gamma": 101.69}, "sites": [["C", "2i", 0.0148, 0.2355, 0.3942], ["C", "2i", 0.1143, 0.133, 0.2687], ["C", "2i", 0.202, 0.8725, 0.5566], ["C", "2i", 0.2605, 0.7412, 0.0416], ["C", "2i", 0.3224, 0.2502, 0.2236], ["C", "2i", 0.391, 0.538, 0.8242], ["C", "2i", 0.3935, 0.6916, 0.9182], ["C", "2i", 0.425, 0.4246, 0.2671], ["H", "2i", 0.0702, 0.9402, 0.8266], ["H", "2i", 0.0806, 0.6681, 0.6395], ["H", "2i", 0.167, 0.6265, 0.0681], ["H", "2i", 0.1925, 0.3086, 0.4925], ["H", "2i", 0.2071, 0.0363, 0.303], ["H", "2i", 0.0932, 0.804, 0.0138], ["H", "2i", 0.2742, 0.4126, 0.8217], ["H", "2i", 0.3692, 0.5156, 0.3511], ["H", "2i", 0.4204, 0.8304, 0.1411], ["H", "2i", 0.4449, 0.8612, 0.424], ["O", "2i", 0.2859, 0.7837, 0.4471], ["O", "2i", 0.2962, 0.0299, 0.6138], ["O", "2i", 0.4321, 0.1771, 0.1106]], "relaxed_in": "r²SCAN+rVV10", "starting_structure": "a measured one from the Crystallography Open Database"}, "ground_state": {"method": "r²SCAN+rVV10", "program": "dft", "energy_above_hull_meV_per_atom": 168, "magnetic_order": "none"}, "notes_on_the_results": {"notes": ["Every transition is moved up by 0.90 eV, which makes the least direct gap 4.49 eV, as in HSE06. The band gap in HSE06 is 4.41 eV, and without phonons nothing is absorbed between the two.", "The transition across r²SCAN+rVV10's least direct gap, at a point near k = (0.27, −0.2, 0.06), is weak: its Kane energy 2|p|²/m is 0.07 eV, as a mean over polarisations. The first transition at that point whose mean Kane energy is 1 eV or more lies 2.45 eV higher.", "Some polarisation reaches 1 per μm at 4.49 eV, and at 4.60 eV all of them do, a spread of 0.10 eV. The first polarisation lies at 38° from b and the last at 46° from a, 86° apart.", "Up to 11 eV, the mean ε₂, smoothed by 0.1 eV, has 5 peaks, of which the lowest in energy and the most prominent are 0.60 at 4.7 eV, 1.9 at 5.7 eV, 3.2 at 7.2 eV and 1.8 at 8.0 eV.", "The remaining notes are on the crystal's structure and ground state.", "Its volume ends 10% smaller than in the measured structure from which it began. The calculation leaves out thermal and zero-point expansion."]}, "run_times": {"this_property": ["HSE06 single point with band energies (42 atoms, 16 k-points, bands at 6 k-points): 33 s on 16 vCPUs (Intel Xeon).", "r²SCAN+rVV10 single point with independent-particle optics (42 atoms, 60 k-points, 30-point k-mesh for the optics, 154 bands, k·p interpolation between the k-points): 50 s on 16 vCPUs (Intel Xeon).", "r²SCAN+rVV10 single point with independent-particle optics (42 atoms, 60 k-points, 1 k-point for the optics, 61 empty bands): 36 s on 16 vCPUs (Intel Xeon).", "Together these used 32 vCPU-minutes."]}}